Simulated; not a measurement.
{"fragment": "CH3C(C)CH", "formula": "C4H4", "face": "Rh(111)", "about": "Part of a network of reactions for the thermal atomic layer deposition of Rh on itself. The slab was cut from the crystal at rev-vdW-DF2's lattice (a = 3.811 Å), and is 6.6 Å thick, with its lowest 50% of atoms held. In rev-vdW-DF2's tests of this slab with Cl, CO and an adatom, a finer k-mesh than the energies' moved an energy of adsorption by up to 0.01 eV (0.6%), a wider cell (where the site was the same) by 0.04 eV (2.1%), and more held layers by 0.06 eV (3.0%), where the percentages are of those energies' mean size. The clean slab has no moment in rev-vdW-DF2, but r²SCAN+rVV10 has a magnetic state that is 3 meV an atom lower, which isn't used.", "method": "Plane-wave PAW DFT. rev-vdW-DF2 made the structures and vibrations, from starts that learned potentials proposed, and r²SCAN+rVV10, optB88-vdW and RPBE are single points on those structures. optB88-vdW is close kin to rev-vdW-DF2, so their agreement shows little, and RPBE has no dispersion, so it binds large fragments too weakly. A star marks what is adsorbed. Each fragment is alone in its cell on a clean face, where a film that grows is crowded and rough. Energies are electronic, with no zero-point energy unless they say so. The slab is Rh64, with its lowest 32 atoms held, in a cell of 1.01 nm² by 25 Å, with a dipole correction. Its k-mesh is 2×2 shifted for structures and 3×3 shifted for energies, which are extrapolated from a Gaussian smearing of 0.2 eV. Each energy had a search for lower electronic states. rev-vdW-DF2's also tested for a magnet, and the other methods have spin only where it found one. Free molecules and solids were relaxed in rev-vdW-DF2 too, in cells and meshes of their own, and each method has one cutoff for them and the slab. Atoms count as bonded within 1.22 times the sum of their covalent radii plus 0.1 Å, and hollows of different stacking aren't told apart. Wavenumbers are with the slab held still, so by the reduced mass the stretch of a bond to one of its atoms is too low, by up to about half where that atom is much the lighter.", "search": "The learned potential PET-MAD relaxed 112 starts, which were made by docking it at random sites. It then tried 64 changes to the lowest. Another learned potential relaxed 144 more starts. DFT relaxed 3 of the proposed structures.", "known_errors": ["Against 9 binding energies of H, O and small molecules on Ru, Rh and Ir, derived from measurements, the mean absolute error was 0.33 eV (29% of the mean size) in rev-vdW-DF2, 0.49 (43%) in r²SCAN+rVV10, 0.33 (29%) in optB88-vdW and 0.29 (25%) in RPBE. In rev-vdW-DF2, all of them were too strong. RPBE's error is mostly that of NH₃ and two alkanes, which it binds too weakly or not at all. In rev-vdW-DF2, 7 differences between them of over 0.2 eV (0.61 on average) were 25% off, and 100% had the right sign. So rev-vdW-DF2 missed our pass mark (0.2 eV and 25%, with differences under 50% off and 85% right in sign). Trends between faces are barely tested. No measured case had a halogen, a precursor or a large ligand, or was on Mo or a compound.", "A random 75 early fragments were searched again, about three times as hard and from another seed. In rev-vdW-DF2 that found a state over 0.1 eV lower (3% of a mean formation energy) in 6 of them, by at most 0.8 eV. The larger ones among them had had about 50 to 65 starts on PET-MAD, where later ones have 112."], "formation_energy_eV": {"reaction": "4 CH4(g) → CH3C(C)CH* + 6 H2(g)", "rev-vdW-DF2": 3.43, "r²SCAN+rVV10": 3.71, "optB88-vdW": 3.54, "RPBE": 4.83, "range": "1.40 eV, 36% of their mean size (0.28 eV without RPBE)", "signs": "agree"}, "in_rev-vdW-DF2": {"bonded": "C to 3 Rh; C to 1 Rh; C to 2 Rh", "bonds_to_the_slab_Å": {"C1–Rh(s)": [1.94, 1.96, 2.07], "C2–Rh(s)": [2.22], "C3–Rh(s)": [2.01, 2.22]}, "own_bonds_Å": {"C1–C2": 1.44, "C2–C3": 1.43, "C3–H4": 1.1, "C2–C5": 1.5, "C5–H6": 1.1, "C5–H7": 1.1, "C5–H8": 1.1}, "bader_charge_e": -0.43, "bader_charges_e": {"C1": -0.34, "C2": -0.02, "C3": -0.23, "H4": 0.05, "C5": 0.03, "H6": 0.02, "H7": 0.03, "H8": 0.03}, "work_function_eV": {"clean": 5.43, "with_it": 4.78}, "d_band_centre_of_the_bonded_atoms_when_clean_eV": -1.77, "largest_move_of_a_slab_atom_Å": 0.14, "wavenumbers_cm-1": "94 132 163 227 303 342 426 502 587 624 769 873 971 999 1068 1241 1302 1346 1419 1424 2934 2946 2999 3029", "poses_and_their_eV_above_it_on_the_structures_mesh": [["C to 3 Rh; C to 1 Rh; C to 2 Rh", 0.0], ["C to 3 Rh; C to 1 Rh; C to 2 Rh", 0.04], ["C to 3 Rh; C to 1 Rh; C to 2 Rh", 0.24]], "structure_Å": "C1 0.00 0.00 1.20; C2 1.06 -0.24 2.15; C3 2.33 0.26 1.71; H4 3.18 0.02 2.36; C5 0.86 -1.06 3.39; H6 1.79 -1.56 3.69; H7 0.55 -0.40 4.22; H8 0.07 -1.81 3.24; Rh(s) -1.36 -0.90 0.12; Rh(s) 1.45 -0.97 0.09; Rh(s) 0.00 1.55 0.03; Rh(s) 2.72 1.45 0.14"}, "run_times": ["a search for a fragment's poses with the learned potential PET-MAD (72 atoms): 533 s on 16 vCPUs (AMD EPYC).", "relaxations with a learned potential, and not DFT (72 atoms): 15 s on one shared H100.", "rev-vdW-DF2 relaxation of a slab, 4 runs (64 to 72 atoms): 27 to 90 s each on 16 vCPUs (AMD EPYC).", "rev-vdW-DF2 single point on a slab, with a search for lower electronic states, 3 runs (64 to 72 atoms): 18 to 438 s each on 16 vCPUs (AMD EPYC).", "r²SCAN+rVV10 single point on a slab, with a search for lower electronic states, 2 runs (64 to 72 atoms): 101 to 136 s each on 16 vCPUs (AMD EPYC).", "optB88-vdW single point on a slab, with a search for lower electronic states, 2 runs (64 to 72 atoms): 40 to 73 s each on 16 vCPUs (AMD EPYC).", "RPBE single point on a slab, with a search for lower electronic states, 2 runs (64 to 72 atoms): 29 to 59 s each on 16 vCPUs (AMD EPYC).", "rev-vdW-DF2 force constants of an adsorbate by finite differences in the DFT code, 2 runs (72 atoms): 399 to 482 s each on 16 vCPUs (AMD EPYC)."]}